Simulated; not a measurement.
{"formula": "Ti4CrMn5", "space_group": "P4/mmm", "property": "magnetic ground state among collinear orders", "method": {"name": "r²SCAN", "program": "dft", "known_error": "On metals of V to Ni other than oxides and halides in our tests, it told rightly whether a magnet has a net moment or is an antiferromagnet in 82 of 96, made strong magnets' net moments 14% too large on average, and gave moments to 13 of 22 that have no magnetic order. Its competing phases and elements may have used any of our builds. Put on one zero, their energies agreed within 0.13 meV per atom in nine of ten, but about one magnetic run in fifty ended in another state."}, "notes": ["The moments are spins alone, and a site's is that within a sphere whose radius is about 0.4 of its atom's shortest bond.", "A label such as Ti1 counts that element's sites, in the structure's order.", "Moments that are too large can reverse the polarisation's sign, as they do in iron.", "r²SCAN puts the magnetic metals Cr, Fe and Co too low in energy beside many of their compounds, so one that has been made can seem unstable, most of all where that element is among its competing phases.", "In our tests r²SCAN made most magnetic metals' net moments too large, a few by over half. A weak moment can be several times too large, and even a large one may not be real.", "r²SCAN's large moments on Mn made several metals' volumes over 5% too large in our tests."], "caution": "Some of these results are doubtful; see the notes after them.", "values": {"magnetic_order": "ferrimagnetic", "kind_of_order_is_decided_in_this_method": true, "net_moment_μB_per_formula_unit": 4.15, "magnetisation_T": 0.35, "site_moments_μB": {"Ti1": -0.87, "Ti2": -0.82, "Cr": -2.91, "Mn1": 2.61, "Mn2": 3.11, "Mn3": 1.66}, "spin_polarisation_at_fermi_level_percent": -38, "list_of_orders": [{"order": "the ground state's order (spins opposed in all of the Cr–Mn2 pairs at 2.60 Å, none of the Mn1–Mn3 pairs at 3.06 Å and all of the Cr–Mn3 pairs at 5.07 Å)", "energy_meV_per_magnetic_atom": 0}, {"order": "spins opposed in all of the Cr–Mn2 pairs at 2.60 Å, all of the Mn1–Mn3 pairs at 3.06 Å and all of the Cr–Mn3 pairs at 5.07 Å (0.2 to 3.1 μB on Mn)", "energy_meV_per_magnetic_atom": 34}, {"order": "spins opposed in half of the Cr–Mn2 pairs at 2.60 Å, none of the Mn1–Mn3 pairs at 3.06 Å and all of the Cr–Mn3 pairs at 5.07 Å", "energy_meV_per_magnetic_atom": 171}]}, "structure": {"cell": {"a": 3.015, "c": 15.341}, "sites": [["Ti", "2g", 0, 0, 0.2042], ["Ti", "2g", 0, 0, 0.3961], ["Cr", "1a", 0, 0, 0], ["Mn", "1d", 0.5, 0.5, 0.5], ["Mn", "2h", 0.5, 0.5, 0.0975], ["Mn", "2h", 0.5, 0.5, 0.3001]], "relaxed_in": "r²SCAN", "starting_structure": "a calculated one from the Alexandria database"}, "ground_state": {"method": "r²SCAN", "program": "dft", "energy_above_hull_meV_per_atom": 11}, "notes_on_the_results": {"notes": ["By their coarse meshes of k-points, the list's energies can be several meV off.", "The polarisation is averaged over about 0.1 eV, and is negative since it favours the minority spin.", "Spins are opposed in all of the Cr–Mn2 pairs at 2.60 Å and in none of the Mn2–Mn2 pairs at 2.99 Å.", "This is the lowest state found from 38 collinear starts. The list's distances and energies, per Cr or Mn atom, are from rougher runs with fewer k-points, on the structure relaxed from parallel spins. Some spins of a parallel start turned over by themselves, so there is no relaxed parallel state to compare with. One of the rougher runs did end with its spins parallel on Cr, Mn1, Mn2 and Mn3 with Ti1 and Ti2 opposed, at +332 on the list's scale. The list leaves out further states, from +176 up."]}}